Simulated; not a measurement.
{"formula": "Y4Ga2O9", "space_group": "Pbcn", "property": "effective masses", "method": {"name": "r²SCAN without spin–orbit coupling or phonons, as the bare bands' conductivity masses, averaged over each edge's carriers at 300 K", "program": "The DFT code and BoltzTraP2 26.3.1", "known_error": "In our tests against HSE06 with spin–orbit coupling, r²SCAN's mean masses were 8% off for the electrons of 12 semiconductors and 13% off for the holes of nine, which were mostly too light."}, "notes": ["A carrier's mass is the harmonic mean over directions.", "The distance to the next band is the least at one k-point, among the states within 0.1 eV of the edge.", "The remaining notes are on the crystal's structure and ground state.", "The gap in r²SCAN is typically 20 to 30% too narrow, by our tests."], "caution": "The crystal's structure or ground state is in some doubt; see the notes after the results.", "structure": {"cell": {"a": 11.45, "b": 6.033, "c": 10.967}, "sites": [["Y", "8d", 0.0005, 0.2499, 0.0844], ["Y", "8d", 0.1394, 0.2291, 0.7921], ["Ga", "8d", 0.2281, 0.4418, 0.5399], ["O", "4c", 0, 0.035, 0.25], ["O", "8d", 0.0542, 0.3847, 0.6134], ["O", "8d", 0.1169, 0.0435, 0.9697], ["O", "8d", 0.1755, 0.4342, 0.3781], ["O", "8d", 0.2245, 0.2999, 0.1349]], "relaxed_in": "r²SCAN", "starting_structure": "a calculated one from the Materials Project"}, "values": {"electron_mass_mₑ": 0.41, "electron_masses_by_direction_mₑ": {"along c": 0.4, "along b": 0.41, "along a": 0.43}, "electron_density_of_states_mass_mₑ": 0.41, "effective_density_of_conduction_states_at_300_K_per_cm3": 6.5e+18, "conduction_bottom_at": "Γ", "distance_to_the_next_conduction_band_eV": 1.01, "hole_mass_mₑ": 2.9, "hole_masses_by_direction_mₑ": {"along a": 1.1, "along b": 7.6, "along c": 48}, "hole_density_of_states_mass_mₑ": 6.8, "effective_density_of_valence_states_at_300_K_per_cm3": 4.4e+20, "valence_top_at": "Γ", "distance_to_the_next_valence_band_eV": 0.0}, "ground_state": {"method": "r²SCAN", "program": "dft", "energy_above_hull_meV_per_atom": 71, "magnetic_order": "none"}, "notes_on_the_results": {"notes": ["The remaining notes are on the crystal's structure and ground state.", "Another structure of this formula, one from the Materials Project in space group P2_1/c, lies 42 meV per atom below the crystal."]}, "run_times": {"this_property": ["r²SCAN single point with band energies, 7 runs (60 atoms, 16 k-points): from 6 s (bands at 1 k-point) to 6.0 min (bands at 320 k-points) on 16 vCPUs, summing to 16 min.", "BoltzTraP2, band interpolation and Boltzmann transport (60 atoms, 17 bands, 427 irreducible k-points): 11 s on 4 vCPUs (AMD EPYC).", "Together these used 4.3 vCPU-hours."]}}